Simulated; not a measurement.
{"formula": "AgCuHgGeS4", "space_group": "I-4", "property": "point defect", "of": {"defect": "Cu vacancy"}, "method": {"name": "r²SCAN supercell at one k-point, searched from several starting structures in PBEsol, corrected for its size, and set against HSE06's band edges", "program": "VASP 6.6.1, with our DFT code for the band edges and the permittivity, and pydefect 0.10.1 for the correction", "known_error": "This sort of defect wasn't checked systematically, but donors' levels deeper than 0.1 eV were 0.4 eV from measured ones on average, and anion vacancies' 0.6 eV; formation energies were 0.5 eV off for Schottky and Frenkel pairs, nearly all in halides, and a like calculation of neutral oxygen vacancies was 0.8 eV off."}, "notes": ["The remaining notes are on the crystal's structure and ground state.", "r²SCAN puts Cu's and Ag's filled d levels too high, so such a compound's gap is typically 0.6 to 1.1 eV too narrow, and can close."], "caution": "Some of these results are doubtful; see the notes after them.", "structure": {"cell": {"a": 5.632, "c": 10.804}, "sites": [["Ag", "2a", 0, 0, 0], ["Cu", "2b", 0, 0, 0.5], ["Hg", "2c", 0, 0.5, 0.25], ["Ge", "2d", 0, 0.5, 0.75], ["S", "8g", 0.2051, 0.2579, 0.6237]], "relaxed_in": "r²SCAN", "starting_structure": "a calculated one from the Open Quantum Materials Database"}, "values": {"host_band_gap_eV": 1.04, "stable_charges": [0, -1], "transition_levels": [{"charges": "0/-1", "above_valence_band_eV": 0.04, "below_conduction_band_eV": 0.99, "kind": "shallow acceptor"}], "formation_energy_with_fermi_level_at_valence_band_top_eV": {"0": 0.92, "-1": 0.96}, "formation_energy_with_fermi_level_in_mid_gap_eV": 0.44, "growth_for_these_energies": {"favours_the_defect": "most", "chemical_potentials_from_elements_at_0_K_eV": {"Cu": -0.44}, "in_equilibrium_with": ["the phases into which the crystal would decompose, in its place", "solid Ag₂HgGeS₄ from the Materials Project", "solid GeS₂ from the Materials Project", "solid HgS from the Materials Project", "solid Cu₅Ge₂S₇ (structure by analogy)"]}, "opposite_growth": {"chemical_potentials_from_elements_at_0_K_eV": {"Cu": -0.42}, "in_equilibrium_with": ["the phases into which the crystal would decompose, in its place", "elemental Hg", "solid Ag₂HgGeS₄ from the Materials Project", "solid HgS from the Materials Project", "solid Cu₅Ge₂S₇ (structure by analogy)"], "adds_to_formation_energy_eV": 0.02}}, "ground_state": {"method": "r²SCAN", "program": "our DFT code", "energy_above_hull_meV_per_atom": 6, "magnetic_order": "none"}, "notes_on_the_results": {"notes": ["Charges from +1 to −1 were calculated, in a supercell of 48 atoms whose images lie 10.4 Å apart. There, at one mean-value k-point, away from Γ, VASP relaxed six defect structures with PBEsol, and then, with r²SCAN, the best at each charge that the defect held. A relaxation stops, often at its first step in the second functional, once it is predicted to gain under 4 meV more in the first or 8 meV in the second, and that gain is counted. One that runs out of steps may have up to 50 meV left. The size correction (after Kumagai and Oba) uses a static permittivity of 11.8 to 16.1 by axis, from our DFT code's perturbation theory with r²SCAN. That functional gives this crystal a direct gap of only 0.28 eV, so the permittivity is a rough one, from a coarse k-mesh that avoids the points of high symmetry.", "Aligned by the mean electrostatic potential, HSE06's valence-band top lies 0.58 eV below r²SCAN's, and its conduction-band bottom 0.17 eV above r²SCAN's, whose gap is 0.28 eV with the supercell's settings. These values leave out spin–orbit coupling, which narrows the ground state's gap by 0.03 eV. Unless it is said below, a deep level stays put while those edges move, so its depth changes by that edge's shift.", "The level (0/−1) is shallow: no deeper state of its hole was found by a search that began in PBEsol, and a hydrogen-like model with a calculated band mass of 0.69 free-electron masses binds it by roughly 0.045 eV.", "At a charge of −1, its 4 nearest S (at first 2.29 Å away) move about 0.05 Å inwards.", "These energies put the crystal 6 meV per atom above its competing phases of other formulas, which is within the functional's error, so it is taken as level with them, which narrows the chemical potentials' range or fixes them.", "With the Fermi level less than 0.08 eV below the conduction-band bottom its energy is below zero, so it would form until it had pushed the Fermi level back."]}, "run_times": {"this_property": ["Our DFT code, r²SCAN single point (8 atoms, 4×4×4 k-mesh): 8 s on 4 vCPUs (Intel Xeon Platinum 8488C).", "Our DFT code, HSE06 single point with band energies (8 atoms, 5×5×5 k-mesh, bands at 1 k-point): 70 s on 16 vCPUs (AMD EPYC).", "Our DFT code, r²SCAN single point with band energies (8 atoms, 5×5×5 k-mesh, bands at 4 k-points): 10 s on 4 vCPUs (AMD EPYC).", "Our DFT code, r²SCAN DFPT permittivity and Born charges with their ground state (8 atoms, 4×4×4 k-mesh): 6.6 min on 4 vCPUs (AMD EPYC).", "Our DFT code, r²SCAN DFPT Γ-point phonons with their ground state (8 atoms, 4×4×4 k-mesh): 6.0 min on 16 vCPUs (AMD EPYC).", "pydefect, finite-size charge corrections, 5 runs: 1 to 2 s each on 4 vCPUs (AMD EPYC), summing to 6 s.", "Its runs, timed or not, include those on the perfect crystal, and any on an element, but not those behind its hull of competing phases."]}}